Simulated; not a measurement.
{"defect": "a vacancy of O", "passivant": "H", "place": "0.4 Å into the amorphous GeO₂ from interface 1, Ge(001) under GeO₂", "stack": "GeO₂ on Ge(001)", "series": ["the passivants of one O vacancy (at O181, a vacancy of O) in a stack of GeO₂ on Ge(001), by the passivant", "H at the O vacancy of amorphous GeO₂ in a stack of GeO₂ on Ge(001), by its depth at interface 1, Ge(001) under GeO₂"], "model": "The clean cell has 193 atoms and is 11.4 × 11.4 Å in the plane. It repeats 18 Å of Ge and 11 Å of amorphous GeO₂, with no vacuum. In the plane the Ge has r²SCAN's lattice constant (a = 5.677 Å). The film is one small, fully bonded network of about 3.6 g/cm³, which stands in for the glass. The channel's atoms with one, two and three bonds to O number 4, 4 and 0 at interface 1, and 1, 4 and 3 at interface 2. The cell is one of 48 networks that were annealed by switching bonds under a model of springs, with six H atoms on chosen sorts of site. The learned potential PET-MAD relaxed the lowest, and r²SCAN chose among eight for a low energy, a clean gap, a small field in the channel and a usual density. The cell was aged until 47 anneals and pushes with PET-MAD proposed nothing that r²SCAN put 0.01 eV lower. r²SCAN then relaxed its atoms and its period. A real interface has many local structures, and this is only one.", "method": "Plane-wave PAW DFT in our DFT code, with waves that fade out about a cutoff of 510 eV and end at 561, the one k-point (¼, ¼, ¼) and 0.01 eV of Gaussian smearing. The meta-GGA r²SCAN and the screened hybrid HSE06 each relaxed all the atoms, at a fixed lattice. The learned potential PET-MAD, which knows no charge, relaxed 48 starts of the bare defect and 44 with the passivant, and proposed their forms. Rough neutral single points, and then the relaxed states' orbitals, suggested which charges could be stable with the Fermi level between about -1.6 and 1.6 eV on HSE06's scale below. No charge past ±4 was tried, nor past ±2 in a cell that differs from the clean one only by an O atom or an added H. r²SCAN relaxed the likeliest forms, and any that were built by rule, with the charge +2, +1, 0, −1 or −2 when bare and +3, +2, +1, 0 or −1 with the passivant. In each charge that the bare defect or the passivated one held, it also relaxed any new form among the lowest two that another learned potential found from those forms and 32 or more distortions. For the bare and the passivated defect that search had two rounds, whose starts and forms are counted together, repeats included. The second had more and other distortions, and handed up to twice as many forms to r²SCAN. In the end each charge's Gaussian was moved across the layers from the defect's centre, by its fitted dipole over that charge and by 4 Å at most. The dipole was fitted again there, and that correction is the one used unless it gave a lower energy. The forms were then ranked again. HSE06 relaxed the lowest of them, and further starts. Each charge's lowest state was then solved again with a free spin and a search for lower electronic states. A charge counts only if it stays at the defect, and its periodic images are removed by this study's own solution of Komsa and Pasquarello's model for layered dielectrics. The single points are only of the charges that HSE06 holds. So small a cell can't show a shallow level. A layer's band edges are calculated apart, in the same functional on a k-mesh, and lined up by the potential at its inner atoms. They are the bulk material's, and lack a thin layer's confinement, though a monolayer's are those of the lone sheet. A crystal's have r²SCAN's shift from spin–orbit coupling, which nothing else has, and a glass's lie in the tails of its bands. No energy has vibrations or temperature.", "known_errors": "Against 10 measured activation energies of H₂'s reaction with dangling bonds and of the H's loss, with zero-point terms, HSE06 was 0.35 eV off on average (16% of their size). That missed our marks, but beat predicting no change between like cases. The others' mean misses were: HISS 0.36 eV (17%), r²SCAN 0.39 eV (18%). At the Si and Ge of a channel, its barriers counted from H₂ in the gas were on average 0.33 eV too low (21%), and its energies to free an H atom 0.48 eV too high (18%). Some of the measured barriers count from H₂ dissolved in the oxide, which could move that first error by 0.1 eV (6%) either way. Those are all in Si, SiGe, SiC or SiO₂, and no other material's, passivant's or step's energy was checked. r²SCAN's anharmonic X–H stretches were on average 2.6% from 12 measured ones, some of them on free surfaces. That failed our check, as it did no better between like cases than predicting no change. Against 10 measured levels of dangling bonds at Si and SiC under SiO₂, HSE06 was 0.58 eV off on average (28% of the gap). That failed our check, as it did no better between like cases than predicting no change. On Si its +1/0 levels were on average 0.31 eV too low (28%), and its 0/−1 levels 0.13 eV too high (12%). On SiC those of a C adatom over a second-layer C, which may not be the measured centre, were 2.01 eV too high (62%). Against 46 measured levels of main-group defects in bulk crystals, placed in the middle of such stacks' channels, HSE06 gave a value for 43, and was 0.13 eV off on average (7% of the gap). That missed our marks, but beat predicting no change between like cases. Against 24 measured levels of transition metals placed likewise, HSE06 was 0.18 eV off on average (13% of the gap). That passed our check. Against 9 measured levels in insulators, which are less surely assigned, HSE06 gave a value for 7, and was 0.54 eV off on average (8% of the insulator's calculated gap), mostly too low. That missed our marks, but beat predicting no change between like cases. Against 36 measured valence offsets at insulators, HSE06 was 0.73 eV off on average (36% of their size), mostly too low. That missed our marks, but beat predicting no change between like cases. HSE06's isotropic hyperfine couplings were a median of 22% from 9 measured ones. That missed our marks, but beat predicting no change between like cases. This stack's HSE06 barrier for holes from Ge into amorphous GeO₂, as a mean over its interfaces, is 0.64 eV (16%) under the median of 3 laboratories' measurements, which span 0.9 eV. A 4×4 k-mesh moved r²SCAN's formation energies of seven defects by up to 0.03 eV (about 1%) in a stack on Si that is 12 Å wide, and a Si vacancy's by 0.18 eV (about 5%) in one of 11 Å. The search for forms had one round unless the method says two, and it can miss a lower one, above all in a glass. After one round, a harder search put some charge over 0.1 eV lower in r²SCAN in 18 of 70 random defects, by 0.55 eV on average (19% of those formation energies) and up to 1.3. After two, a third round did so in 8 of 50 others, by 0.47 eV on average (23% of those formation energies) and up to 1.0. A state with fewer than two unpaired electrons had our DFT code's light search for lower electronic states, and its standard one lowered none of 180 such states. In 139 defects, VASP's r²SCAN levels on the same structures differed by 0.02 eV on average (0.8% of the first layer's HSE06 gap). In 73 cases drawn at random, a wider search from another seed found a passivated form over 0.1 eV lower in r²SCAN for 21, by up to 3.44 eV (74% of its binding energy). In 69 cases, VASP's r²SCAN binding energy on the same structures differed by 0.03 eV on average (0.5%).", "notes": ["In HSE06's charge +3 the passivant has left the vacancy's neighbours, and bonds only to O150. That charge's energies and levels are those of the open vacancy with the passivant beside it.", "In HSE06's charge +2 the passivant has left the vacancy's neighbours, and bonds only to O150. That charge's energies and levels are those of the open vacancy with the passivant beside it.", "In HSE06's charge 0 the passivant has left the vacancy's neighbours, and bonds only to O183. That charge's energies and levels are those of the open vacancy with the passivant beside it.", "In HSE06's charge −1 the passivant has left the vacancy's neighbours, and bonds only to O183. That charge's energies and levels are those of the open vacancy with the passivant beside it.", "The lone interstitial: In HSE06's charge +1 it brings the new bond O136–H194. In HSE06's charge −1 it brings the new bond O193–H194.", "At a level outside the gap of Ge, one of the two charges would in time give its carrier to those bands. It stays at the defect here, since this thin cell's gap is wider or its own atoms hold it.", "Bare: The defect may have further levels in its own layer's wider gap, since a charge whose orbital lies in the bands of Ge can't be kept on it here.", "With the passivant: The defect may have further levels in its own layer's wider gap, since a charge whose orbital lies in the bands of Ge can't be kept on it here.", "Bare: In a separate study of the same states, a cell of twice the area moved HSE06's level +2/+1 by -0.12 eV (19% of the gap). So the levels aren't converged to better than that."], "conventions": "Edges, levels and orbitals count from each functional's own valence edge of Ge, where that layer comes nearest to the bare defect, though a lone interstitial inside that layer counts from the edge at its own place. A built-in field makes that edge vary with depth, which moves any energy that changes the charge. A binding energy is what it takes to remove the passivant, and a reaction energy is negative where passivation gives energy off. An energy at an edge or at mid-gap has the Fermi level there in Ge, and each defect in its lowest held charge. Atoms keep their numbers in the clean stack, added ones follow those, and z runs across the layers. Each near atom is at its periodic image nearest the defect, so a bond may cross the cell's edge. An IAO charge is an atom's charge in our DFT code's intrinsic atomic orbitals.", "band_edges_eV": {"HSE06": {"Ge": {"valence": 0.0, "conduction": 0.67}, "amorphous GeO₂": {"valence": -3.54, "conduction": 1.65}}, "HISS": {"Ge": {"valence": 0.0, "conduction": 0.93}, "amorphous GeO₂": {"valence": -4.04, "conduction": 2.24}}, "TASK": {"Ge": {"valence": 0.0, "conduction": 0.73}, "amorphous GeO₂": {"valence": -3.12, "conduction": 2.11}}, "r²SCAN": {"Ge": {"valence": 0.0, "conduction": 0.26}, "amorphous GeO₂": {"valence": -2.87, "conduction": 1.07}}, "G₀W₀ from HSE06, in the bulk crystal, on HSE06's scale, with no like correction to the defect's levels": {"known_error": "G₀W₀'s edges aren't shown to be better than the hybrids'.", "Ge": {"valence": -0.51, "conduction": 0.27}}}, "binding_energy_eV": {"against a free H atom": {"with both in charge +2": {"HSE06": 1.77, "HISS": 1.76, "r²SCAN": 1.83}, "with both in charge +1": {"HSE06": 3.1, "HISS": 3.2, "r²SCAN": 3.12}, "with both in charge 0": {"HSE06": 2.15, "HISS": 2.11, "r²SCAN": 2.27}, "with both in charge −1": {"HSE06": 3.04, "HISS": 3.15, "r²SCAN": 2.97}, "at the valence edge": {"HSE06": 2.57, "HISS": 2.88, "r²SCAN": 2.39}, "at mid-gap": {"HSE06": 2.34, "HISS": 2.42, "r²SCAN": 2.45}, "at the conduction edge": {"HSE06": 2.68, "HISS": 2.66, "r²SCAN": 2.58}}, "against interstitial H, as found at one place 5.0 Å into the amorphous GeO₂": {"at the valence edge, where HSE06 gives that the charge +1": {"HSE06": 0.27, "r²SCAN": 0.26}, "at mid-gap, where HSE06 gives that the charge +1": {"HSE06": 0.39, "r²SCAN": 0.45}, "at the conduction edge, where HSE06 gives that the charge −1": {"HSE06": 0.54}}}, "reaction_energy_at_mid-gap_eV": {"exchanging atoms with H₂ molecules": {"HSE06": -0.08, "HISS": -0.16}}, "effect on the gap of Ge": {"bare, it is neutral across the gap; with the passivant, it has a deep level in the gap, but in charge −1 the passivant has left the vacancy": ["HSE06", "HISS", "TASK", "r²SCAN"]}, "lowest_held_charges_as_the_Fermi_level_rises_through_that_gap": {"bare": {"HSE06": ["0"], "HISS": ["0"], "TASK": ["0"], "r²SCAN": ["0"]}, "passivated": {"HSE06": ["+1", "−1"], "HISS": ["+1", "−1"], "TASK": ["+1", "−1"], "r²SCAN": ["+1", "−1"]}}, "charge_transition_levels_eV": {"bare": {"+2/+1, which are never the lowest together in HSE06": {"HISS": -0.01}, "+2/0": {"HISS": -0.17, "TASK": -0.58, "r²SCAN": -0.52}, "+1/0, which are never the lowest together in HSE06": {"HSE06": -0.53, "TASK": -0.77, "r²SCAN": -0.72}, "0/−1, which are never the lowest together in HSE06": {"HSE06": 1.03, "HISS": 1.42, "TASK": 1.15, "r²SCAN": 0.66}, "0/−2": {"HSE06": 0.79, "TASK": 0.86, "r²SCAN": 0.5}, "−1/−2, which are never the lowest together in HSE06": {"r²SCAN": 0.35}}, "passivated": {"+3/+2, which are never the lowest together in HSE06": {"TASK": -0.6}, "+3/+1": {"HSE06": -0.87, "HISS": -0.85, "TASK": -1.35}, "+2/+1, which are never the lowest together in HSE06": {"HSE06": -1.44, "HISS": -1.46, "TASK": -2.1, "r²SCAN": -1.6}, "+1/0, which are never the lowest together in HSE06": {"HSE06": 0.41, "HISS": 0.78, "TASK": 0.95, "r²SCAN": 0.12}, "+1/−1": {"HISS": 0.58, "r²SCAN": 0.04}, "0/−1, which are never the lowest together in HSE06": {"HSE06": 0.14, "TASK": 0.04, "r²SCAN": -0.04}}}, "agreement_of_the_functionals": {"spread_of_the_binding_energy_at_mid-gap": "0.11 eV, or 5% of HSE06's binding energy", "all_give_the_reaction_with_the_elements_one_sign": true}, "bare_at_mid-gap_in_HSE06": [{"charge": "0", "net_spin_moment_mu_B": 0, "atoms": [{"atom": "Ge121", "bonds_angstrom": {"O183": 1.765, "O167": 1.781, "O185": 1.797, "Ge95": 2.679}, "bond_angles_degrees": [97.4, 105.0, 105.2, 106.1, 111.7, 128.5], "iao_charge": 1.25, "iao_charge_in_the_clean_stack": 1.65}, {"atom": "Ge95", "bonds_angstrom": {"O170": 1.795, "Ge84": 2.471, "Ge85": 2.506, "Ge121": 2.679}, "bond_angles_degrees": [100.5, 102.0, 107.3, 107.7, 108.0, 127.9], "iao_charge": 0.46, "iao_charge_in_the_clean_stack": 0.94}], "distances_across_the_defect_angstrom": {"Ge121–Ge95": 2.68}, "new_bonds_angstrom": {"Ge95–Ge121": 2.68}, "largest_move_of_a_host_atom_angstrom": {"within 5 Å": 0.48, "beyond": 0.27}, "included_correction_for_periodic_images_eV": 0.0}], "passivated_in_HSE06": [{"charge": "+3", "net_spin_moment_mu_B": 0, "atoms": [{"atom": "H194", "bonds_angstrom": {"O150": 0.981}, "iao_charge": 0.4}, {"atom": "Ge121", "bonds_angstrom": {"O167": 1.713, "O183": 1.736, "O185": 1.747, "O186": 1.83}, "bond_angles_degrees": [96.8, 102.7, 107.0, 113.5, 116.9, 119.2], "iao_charge": 1.66, "iao_charge_in_the_clean_stack": 1.65}, {"atom": "Ge95", "bonds_angstrom": {"O170": 1.724, "Ge85": 2.4, "Ge84": 2.42}, "bond_angles_degrees": [109.9, 110.1, 129.3], "iao_charge": 0.72, "iao_charge_in_the_clean_stack": 0.94}], "distances_across_the_defect_angstrom": {"Ge121–Ge95": 5.21}, "new_bonds_angstrom": {"Ge121–O186": 1.83, "O150–H194": 0.98}, "largest_move_of_a_host_atom_angstrom": {"within 5 Å": 1.32, "beyond": 0.4}, "localised_orbitals": [{"eV": 0.1, "spin": "both", "filling": 0.0, "share_on_the_near_atoms": 0.58, "largest_shares": {"Ge95": 0.4}}], "included_correction_for_periodic_images_eV": 0.75}, {"charge": "+2", "net_spin_moment_mu_B": 1, "atoms": [{"atom": "H194", "bonds_angstrom": {"O150": 0.98}, "iao_charge": 0.41}, {"atom": "Ge121", "bonds_angstrom": {"O167": 1.715, "O183": 1.729, "O185": 1.747, "O186": 1.843}, "bond_angles_degrees": [93.7, 102.3, 107.7, 111.7, 118.6, 121.0], "iao_charge": 1.66, "iao_charge_in_the_clean_stack": 1.65}, {"atom": "Ge95", "bonds_angstrom": {"O170": 1.772, "Ge85": 2.448, "Ge84": 2.465}, "bond_angles_degrees": [99.5, 104.0, 112.3], "iao_charge": 0.47, "iao_charge_in_the_clean_stack": 0.94}], "distances_across_the_defect_angstrom": {"Ge121–Ge95": 4.7}, "new_bonds_angstrom": {"Ge121–O186": 1.84, "O150–H194": 0.98}, "largest_move_of_a_host_atom_angstrom": {"within 5 Å": 1.3, "beyond": 0.39}, "hirshfeld_spins": {"Ge95": 0.47, "Ge84": 0.1, "Ge85": 0.08}, "hyperfine_couplings_MHz": [{"atom": "Ge95", "isotope": "Ge-73", "isotropic": -187.7, "principal_values": [-232.8, -165.3, -164.8]}, {"atom": "O170", "isotope": "O-17", "isotropic": -23.5, "principal_values": [-42.2, -14.5, -13.8]}, {"atom": "Ge84", "isotope": "Ge-73", "isotropic": -18.3, "principal_values": [-29.5, -13.1, -12.3]}, {"atom": "Ge85", "isotope": "Ge-73", "isotropic": -12.0, "principal_values": [-21.1, -7.8, -7.0]}], "localised_orbitals": [{"eV": -0.84, "spin": "up", "filling": 1.0, "share_on_the_near_atoms": 0.43, "largest_shares": {"Ge95": 0.26, "Ge84": 0.08, "Ge85": 0.06, "O170": 0.04}}, {"eV": 0.34, "spin": "down", "filling": 0.0, "share_on_the_near_atoms": 0.54, "largest_shares": {"Ge95": 0.33, "Ge84": 0.09, "Ge85": 0.08}}], "included_correction_for_periodic_images_eV": 0.45}, {"charge": "+1", "net_spin_moment_mu_B": 0, "atoms": [{"atom": "H194", "bonds_angstrom": {"Ge95": 1.535}, "iao_charge": -0.08}, {"atom": "Ge121", "bonds_angstrom": {"O183": 1.695, "O185": 1.727, "O167": 1.734, "O186": 1.863}, "bond_angles_degrees": [89.5, 102.3, 109.2, 109.7, 119.6, 120.4], "iao_charge": 1.67, "iao_charge_in_the_clean_stack": 1.65}, {"atom": "Ge95", "bonds_angstrom": {"H194": 1.535, "O170": 1.773, "Ge84": 2.422, "Ge85": 2.422}, "bond_angles_degrees": [102.5, 106.3, 107.0, 109.7, 114.7, 115.7], "iao_charge": 0.58, "iao_charge_in_the_clean_stack": 0.94}], "distances_across_the_defect_angstrom": {"Ge121–Ge95": 4.77}, "new_bonds_angstrom": {"Ge95–H194": 1.54, "Ge121–O186": 1.86}, "largest_move_of_a_host_atom_angstrom": {"within 5 Å": 1.29, "beyond": 0.46}, "included_correction_for_periodic_images_eV": 0.15}, {"charge": "0", "net_spin_moment_mu_B": 1, "atoms": [{"atom": "H194", "bonds_angstrom": {"O183": 0.979}}, {"atom": "Ge121", "bonds_angstrom": {"O185": 1.848, "O167": 2.036, "O186": 2.088}, "bond_angles_degrees": [71.2, 89.6, 93.1], "iao_charge": 0.88, "iao_charge_in_the_clean_stack": 1.65}, {"atom": "Ge95", "bonds_angstrom": {"O170": 1.77, "Ge85": 2.469, "Ge84": 2.476}, "bond_angles_degrees": [101.6, 102.0, 110.3], "iao_charge_in_the_clean_stack": 0.94}, {"atom": "O183", "bonds_angstrom": {"H194": 0.979, "Ge97": 1.801}, "bond_angles_degrees": [110.6], "iao_charge": -0.76, "iao_charge_in_the_clean_stack": -0.81}], "distances_across_the_defect_angstrom": {"Ge121–Ge95": 3.99}, "new_bonds_angstrom": {"Ge121–O186": 2.09, "Ge125–O167": 1.9, "O183–H194": 0.98}, "broken_bonds_angstrom": {"Ge121–O183": 2.36}, "largest_move_of_a_host_atom_angstrom": {"within 5 Å": 1.1, "beyond": 0.6}, "hirshfeld_spins": {"Ge95": 0.45, "Ge84": 0.1, "Ge85": 0.09}, "hyperfine_couplings_MHz": [{"atom": "Ge95", "isotope": "Ge-73", "isotropic": -227.9, "principal_values": [-270.9, -206.6, -206.1]}, {"atom": "Ge121", "isotope": "Ge-73", "isotropic": -62.4, "principal_values": [-63.6, -62.2, -61.3]}, {"atom": "O170", "isotope": "O-17", "isotropic": -25.2, "principal_values": [-42.0, -17.3, -16.4]}, {"atom": "Ge84", "isotope": "Ge-73", "isotropic": -20.0, "principal_values": [-31.2, -14.9, -14.0]}], "localised_orbitals": [{"eV": -0.54, "spin": "up", "filling": 1.0, "largest_shares": {"Ge85": 0.08, "Ge84": 0.08, "O170": 0.04}}, {"eV": 0.59, "spin": "down", "filling": 0.0, "share_on_the_near_atoms": 0.58, "largest_shares": {"Ge84": 0.09, "Ge85": 0.09}}], "included_correction_for_periodic_images_eV": 0.0}, {"charge": "−1", "net_spin_moment_mu_B": 0, "atoms": [{"atom": "H194", "bonds_angstrom": {"O183": 0.979}}, {"atom": "Ge121", "bonds_angstrom": {"O185": 1.852, "O167": 2.087, "O186": 2.129}, "bond_angles_degrees": [70.1, 89.5, 91.9], "iao_charge": 0.88, "iao_charge_in_the_clean_stack": 1.65}, {"atom": "Ge95", "bonds_angstrom": {"O170": 1.821, "Ge85": 2.545, "Ge84": 2.547}, "bond_angles_degrees": [93.3, 94.3, 95.0], "iao_charge": 0.34, "iao_charge_in_the_clean_stack": 0.94}, {"atom": "O183", "bonds_angstrom": {"H194": 0.979, "Ge97": 1.81}, "bond_angles_degrees": [111.1], "iao_charge": -0.76, "iao_charge_in_the_clean_stack": -0.81}], "distances_across_the_defect_angstrom": {"Ge121–Ge95": 3.59}, "new_bonds_angstrom": {"Ge121–O186": 2.13, "Ge125–O167": 1.88, "O183–H194": 0.98}, "broken_bonds_angstrom": {"Ge121–O183": 2.33}, "largest_move_of_a_host_atom_angstrom": {"within 5 Å": 1.11, "beyond": 0.64}, "included_correction_for_periodic_images_eV": 0.01, "near_atoms_angstrom": {"H194": [0.18, 1.44, 0.26], "O183": [1.47, 0.73], "O150": [1.79, 0.91, -0.24], "Ge121": [-0.42, -0.51, 1.92], "O185": [1.37, -0.17, 2.25], "Ge95": [-0.82, -2.35, -1.14], "Ge97": [-1.99, 2.11, -0.35], "Ge122": [2.59, 0.58, 1.3], "Ge96": [2.52, 1.15, -1.87], "Ge84": [-2.19, -0.95, -2.77], "Ge87": [0.69, 2.05, -3.2], "O167": [-0.44, -2.06, 3.32], "O186": [-0.9, 0.26, 3.85], "Ge93": [-0.67, 3.48, -1.82], "O164": [0.53, -3.77, 1.4], "O146": [3.17, 2.1, 1.97], "O170": [-2.07, -3.68, -1.02], "O134": [-2.75, 3.31, 0.71], "H98": [0.18, 4.28, -0.83], "Ge85": [0.5, -3.56, -2.95], "O139": [-0.7, 3.87, 2.69]}}], "hydrogen's_vibrations_in_r²SCAN": {"charge": "−1", "stretches_with_only_that_bond's_atoms_moving_per_cm": [{"bond": "O183–H194", "length_angstrom": 0.982, "with_H": {"harmonic": 3384, "anharmonic_fundamental": 3088}, "with_D": {"harmonic": 2464, "anharmonic_fundamental": 2309}}], "harmonic_modes_of_its_H_with_all_other_atoms_held_per_cm": [585, 1153, 3285], "their_zero_point_energy_eV": {"H": 0.311, "D": 0.22}}, "higher_forms_with_the_passivant": {"charge +3": {"r²SCAN": [{"eV_higher": 0.4, "net_spin_moment_mu_B": 0, "new_bonds_angstrom": {"Ge121–O186": 1.83, "O183–H194": 1.01}}, {"eV_higher": 0.58, "net_spin_moment_mu_B": 0, "new_bonds_angstrom": {"Ge121–O186": 1.82, "O167–H194": 1.01}}]}, "charge +1": {"r²SCAN": [{"eV_higher": 0.05, "net_spin_moment_mu_B": 0, "new_bonds_angstrom": {"Ge95–Ge121": 2.8, "O183–H194": 0.99}}, {"eV_higher": 0.14, "net_spin_moment_mu_B": 0, "new_bonds_angstrom": {"Ge95–Ge121": 2.81, "O185–H194": 0.97}}, {"eV_higher": 0.3, "net_spin_moment_mu_B": 0, "new_bonds_angstrom": {"Ge121–O186": 1.88, "O170–H194": 1.0}}, {"eV_higher": 0.37, "net_spin_moment_mu_B": 0, "new_bonds_angstrom": {"Ge121–H194": 1.54}}, {"eV_higher": 0.5, "net_spin_moment_mu_B": 0, "new_bonds_angstrom": {"Ge121–O186": 1.96, "Ge121–H194": 1.54, "Ge125–O167": 1.96}}, {"eV_higher": 1.36, "net_spin_moment_mu_B": 0, "new_bonds_angstrom": {"Ge121–O186": 1.86, "O150–H194": 0.98}}]}, "charge 0": {"HSE06": [{"eV_higher": 0.07, "net_spin_moment_mu_B": 1, "new_bonds_angstrom": {"Ge121–H194": 1.53}}], "r²SCAN": [{"eV_higher": 0.06, "net_spin_moment_mu_B": 1, "new_bonds_angstrom": {"Ge121–H194": 1.53}}, {"eV_higher": 0.13, "net_spin_moment_mu_B": 1, "new_bonds_angstrom": {"Ge95–H194": 1.54, "Ge121–O186": 1.94, "Ge125–O167": 1.93}}]}, "charge −1": {"HSE06": [{"eV_higher": 0.24, "net_spin_moment_mu_B": 0, "new_bonds_angstrom": {"Ge95–H194": 1.53, "Ge121–O186": 2.22, "Ge125–O167": 1.81}, "broken_bonds_angstrom": {"Ge121–O167": 2.43}}], "r²SCAN": [{"eV_higher": 0.14, "net_spin_moment_mu_B": 0, "new_bonds_angstrom": {"Ge121–O186": 2.11, "Ge125–O167": 1.82, "O185–H194": 0.97}, "broken_bonds_angstrom": {"Ge121–O167": 2.44, "Ge121–O185": 2.33}}, {"eV_higher": 0.2, "net_spin_moment_mu_B": 0, "new_bonds_angstrom": {"Ge121–O186": 2.23, "Ge125–O167": 1.82, "O170–H194": 1.0}, "broken_bonds_angstrom": {"Ge121–O167": 2.46}}, {"eV_higher": 0.86, "net_spin_moment_mu_B": 0, "new_bonds_angstrom": {"Ge121–O186": 2.23, "Ge125–O167": 1.83, "O164–H194": 1.01}, "broken_bonds_angstrom": {"Ge121–O167": 2.51}}]}}, "run_times": ["r²SCAN relaxation in our DFT code, 51 runs (192 to 194 atoms): 118 to 1,390 s each on 16 vCPUs (AMD EPYC, AMD EPYC 9755, Intel Xeon, Intel Xeon 6975P-C).", "search of the defect's forms with the learned potential PET-MAD, 6 runs (192 to 194 atoms): 104 to 737 s each on 16 vCPUs (AMD EPYC, Intel Xeon).", "r²SCAN single point with a search for lower states in our DFT code, 9 runs (192 to 194 atoms): 145 to 402 s each on 16 vCPUs (AMD EPYC, AMD EPYC 9755).", "r²SCAN rough single points on the proposed forms in our DFT code, 16 runs (192 to 194 atoms): 28 to 278 s each on 16 vCPUs (AMD EPYC, AMD EPYC 9755, Intel Xeon, Intel Xeon 6975P-C, Intel Xeon Platinum 8488C).", "r²SCAN relaxation in our DFT code (192 atoms): 19 s on one H200.", "relaxations with a learned potential, and not DFT, 23 runs (192 to 194 atoms): 3 to 15 s each on one shared H100.", "HSE06 relaxation in our DFT code, 7 runs (192 to 194 atoms): 317 to 1,370 s each on 32 vCPUs (AMD EPYC, Intel Xeon).", "HSE06 single point with a search for lower states in our DFT code, 3 runs (192 to 193 atoms): 44 to 54 s each on one H200.", "HSE06 relaxation in our DFT code, 4 runs (192 atoms): 21 to 45 s each on one H200.", "HSE06 relaxation in our DFT code, 9 runs (192 to 193 atoms): 18 to 37 s each on one H100.", "HSE06 single point with a search for lower states in our DFT code, 10 runs (192 to 194 atoms): 42 to 82 s each on one H100.", "HSE06 single point with a search for lower states in our DFT code (192 atoms): 828 s on 32 vCPUs (AMD EPYC).", "r²SCAN relaxation in our DFT code, 41 runs (193 atoms): 12 to 28 s each on one H100.", "r²SCAN single point with a search for lower states in our DFT code, 5 runs (193 atoms): 13 to 20 s each on one H100.", "HISS single point with a search for lower states in our DFT code, 5 runs (192 to 193 atoms): 60 to 80 s each on one H200.", "HISS single point with a search for lower states in our DFT code (192 atoms): 892 s on 32 vCPUs (AMD EPYC).", "TASK single point with a search for lower states in our DFT code, 6 runs (192 to 193 atoms): 150 to 351 s each on 16 vCPUs (AMD EPYC).", "HISS single point with a search for lower states in our DFT code, 5 runs (193 atoms): 57 to 73 s each on one H100.", "TASK single point with a search for lower states in our DFT code, 5 runs (193 atoms): 13 to 19 s each on one H100.", "r²SCAN displacements of hydrogen in our DFT code (193 atoms): 969 s on 16 vCPUs (AMD EPYC 9755)."]}